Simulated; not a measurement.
{"title": "On fluorinated monoclinic ZrO₂(-111), with 18.0 F per nm², one Zr atom takes 3 acnac in exchange for the surface's halide", "sort": "ligand exchange", "process": "A model of a step in thermal atomic layer etching. Materials and reagents are varied systematically, so this pair needn't be a known or workable etch.", "surface": "fluorinated monoclinic ZrO₂(-111), with 18.0 F per nm². The reacting atom is one of the top Zr atoms, chosen for its bonds to F. As prepared it has 5 F and 3 O as neighbours, of which 1 F is terminal. But the starting surface here is a rebuilt form that a search found, 0.85 eV below the prepared one in r²SCAN+rVV10, in which the Zr atom has already come out onto the surface, 6.4 Å from its site, and has 6 F as neighbours. An O and an F have also traded sites 8 Å from that atom, which gives 0.2 eV of that gain.", "notation": "Each energy is that of its equation's right side less the left, so it's negative where energy is released. What isn't in square brackets is a gas. acnac is 4-iminopent-2-en-2-olate.", "series": [{"series": "On fluorides and fluorinated surfaces, a metal atom takes 3 acnac in exchange for the surface's halide", "what_changes": "the surface", "here": "fluorinated monoclinic ZrO₂(-111), with 18.0 F per nm²"}, {"series": "On fluorinated monoclinic ZrO₂(-111), with 18.0 F per nm², one Zr atom takes 3 of an anionic ligand in exchange for the surface's halide", "what_changes": "the ligand", "here": "acnac"}, {"series": "On fluorinated monoclinic ZrO₂(-111), with 18.0 F per nm², one Zr atom takes one acnac after another", "what_changes": "their number", "here": 3}], "method": {"slab": "The slab was cut from the bulk crystal, with 3 trilayers, of which the lowest is held. Some of the top layer's O were each exchanged for two F, at places that were sought with the learned potential PET-MAD and ranked in r²SCAN+rVV10. That layer is an oxyfluoride, with about a quarter of the F below the surface. Its back has the same ending, which is held too. For this record DFT relaxed all but the 48 held atoms of the slab's 132 (Zr₃₆O₄₈F₄₈), in a periodic cell of 11.97 by 12.18 Å at 114° (1.33 nm²) that is 30 Å high.", "dft": "Plane-wave PAW DFT in our DFT code, with a cutoff of 570 eV (around which the plane waves fade out), the Γ point alone, Gaussian smearing of 0.02 eV and a dipole correction. Each gas is one molecule in a box, at the same cutoff. Structures were converged on r²SCAN+rVV10's own forces, to 0.03 eV/Å unless a doubt says otherwise, by our optimiser, in which a learned potential only chooses the next point. Each energy is then a single point with a search for lower electronic states, magnetic ones included. The values in HSE06-D3(BJ), rev-vdW-DF2, RPBE and ωB97M-V are such single points on r²SCAN+rVV10's structures, and not those methods' own minima or saddles. RPBE has no dispersion term, so can put a state that dispersion binds, as it does a large adsorbed molecule, far too high.", "search": "Each changed surface was searched with the potential PET-MAD-S 1.6, learned from r²SCAN without spin, with D3(BJ) added, in 432 to 768 relaxations from random starts, short hot dynamics, ligands placed anew and hops of anions. Only forms in which every ligand is whole and bonded to the reacting atom, and no other metal atom has moved by over 1.6 Å, were counted. Those counts include a deeper search, from new starts and with more moves of anions, for the starting surface, the surface with 2 acnac on its Zr atom and 2 F fewer, the surface with 3 acnac on its Zr atom and 3 F fewer and the surface without its Zr atom and 4 F. The prepared surface stays the start unless DFT puts another form over 0.1 eV lower. For the surface with 3 acnac on its Zr atom and 3 F fewer, DFT also relaxed a form that was found from another start, or on the matching slab of Hf. A further search began from a form of the state before that DFT had relaxed. The vacancy was also searched without the limit on moves, which found nothing over 0.1 eV below the given form. More starts were then made from these states' forms and their relatives' (with other ligands, or more or fewer, on this slab or a like one), and most were first relaxed and ranked with a second learned potential. Such a start led DFT to the given form of [the starting surface], [the surface with 2 acnac on its Zr atom and 2 F fewer] and [the surface without its Zr atom and 4 F]. This record's counts and times leave out that ranking, and the starts that weren't kept. Molecules' shapes and spins were searched with the learned potential OrbMol-v2. DFT relaxed the lowest one or few of each, and its own lowest is given. A lower form may exist."}, "known_errors": ["This sort missed our check against the temperatures at which chlorosilanes and TiCl₄ begin to etch fluoride powders, which tests only an order. Over 17 cases, the energy of an atom's whole removal from one flat face in r²SCAN+rVV10 put 28 of 38 like pairs (74%) in the measured order, where the mark was 75% and chance gives 50%. Those cases rest on seven slabs, and no other ligand or sort of surface was tested.", "A search with twice the effort and another seed led DFT to a form of one of the changed surfaces over 0.1 eV lower in 11 of 46 repeated cases (by up to 1.33 eV). Those repeats were made without any deeper search. On halides, slabs with 1.5 to 2.1 times the atoms changed 12 cases' energies by 0.076 eV on average (2.1% of their mean size), and by at most 0.22. VASP, on the same structures and where it found the same total moments, changed 26 cases' energies by 0.035 eV on average (1.3% of their mean size), and by at most 0.18. A finer k-mesh changed 24 cases' energies by 0.007 eV on average (0.2% of their mean size), and by at most 0.08.", "With two or more ligands on the atom, one search alone can miss a far lower form. ", "Molecules and crystals passed our check of the changes between like cases, against measured or tabulated enthalpies, which include the vibrations that these energies lack. r²SCAN+rVV10's mean errors, with their shares of the enthalpies' mean size, were 0.17 eV (5%) for 19 sublimations of halides, 0.10 eV (9%) for 13 gaseous dimers and adducts, 0.31 eV (33%) for 9 gas reactions that each exchange two to four F for Cl (half of it from InF₃ alone) and 0.33 eV (35%) for 4 reactions that form gaseous acetylacetonates. In the first two groups its values mostly lie above the enthalpies. On r²SCAN+rVV10's structures the four shares were 4, 8, 50 and 52% in HSE06-D3(BJ); 11, 10, 39 and 46% in rev-vdW-DF2; 43, 42, 41 and 53% in RPBE; 4, 5, 35 and 24% in ωB97M-V.", "Energies are electronic ones, extrapolated to no smearing, with no zero-point, thermal or entropy terms and no spin–orbit coupling. They hold for this slab and coverage, and the slab's size wasn't varied for this case.", "These are differences between minima. No barrier was calculated, nor any decomposition of the ligands, and each gas is the one written molecule, though some would condense or form larger ones."], "doubts": ["Some of these results are doubtful; see the notes after them."], "values": [{"quantity": "energy to take up the last ligand from its acid", "definition": "[the surface with 2 acnac on its Zr atom and 2 F fewer] + Hacnac → [the surface with 3 acnac on its Zr atom and 3 F fewer] + HF", "eV": {"r²SCAN+rVV10": 0.67, "rev-vdW-DF2": 0.74, "RPBE": 2.01, "ωB97M-V": 0.45}}, {"quantity": "energy for the atom to leave with its ligands", "definition": "[the surface with 3 acnac on its Zr atom and 3 F fewer] → [the surface without its Zr atom and 4 F] + ZrF(acnac)₃", "eV": {"r²SCAN+rVV10": 3.83, "HSE06-D3(BJ)": 3.97, "rev-vdW-DF2": 3.07, "ωB97M-V": 4.16}}, {"quantity": "energy for the atom to leave as its plain halide", "definition": "[the starting surface] → [the surface without its Zr atom and 4 F] + ZrF₄", "eV": {"r²SCAN+rVV10": 2.66, "HSE06-D3(BJ)": 2.46, "rev-vdW-DF2": 2.09, "RPBE": 0.89, "ωB97M-V": 2.71}, "agreement": "The 4 methods with dispersion agree on the sign, and span 0.62 eV, or 23% of r²SCAN+rVV10's value. RPBE, without dispersion, has the same sign as r²SCAN+rVV10."}, {"quantity": "energy of the whole removal from this site", "definition": "[the starting surface] + 3 Hacnac → [the surface without its Zr atom and 4 F] + ZrF(acnac)₃ + 3 HF", "eV": {"r²SCAN+rVV10": 3.09, "HSE06-D3(BJ)": 2.88, "rev-vdW-DF2": 2.76, "RPBE": 2.55, "ωB97M-V": 2.96}, "agreement": "The 4 methods with dispersion agree on the sign, and span 0.33 eV, or 11% of r²SCAN+rVV10's value. RPBE, without dispersion, has the same sign as r²SCAN+rVV10."}], "notes": ["With 2 acnac, 1 of the surface's own O has changed site. That state's energy includes this, on which the methods can differ much.", "With 3 acnac, 1 of the surface's own O has changed site. That state's energy includes this, on which the methods can differ much."], "states": {"about": "All of these are r²SCAN+rVV10's, unless a key names another method. An atom's number is its place in the cell, and a bonded neighbour is any atom within about 1.3 times the sum of the covalent radii. A slab's gap and edges are those of the whole thin slab at its k-points, surface states and underside included, so they aren't the material's own. Where a molecule has no bound empty level, its LUMO is a state of its box. The dipole is the whole cell's, and is positive where its positive end is on top. Numbers differ from state to state. Positions are those of the reacting atom, its ligands and their bonded neighbours, or of the atoms around a vacancy, with the vacuum along +z.", "each": [{"state": "the starting surface", "formula": "Zr₃₆O₄₈F₄₈", "other_starts_relaxed_by_dft_lie_higher_by_eV": [0.19, 0.33, 0.33, 0.37, 0.37, 0.43, 0.43, 0.85], "bonded_neighbours_Å": {"Zr112": "F128 1.89, F131 1.89, F95 1.90, F124 2.22, F130 2.22, F127 2.24"}, "bonds_that_tie_it_to_the_surface_Å": {"Zr112": [2.22, 2.22, 2.24]}, "bader_charges_e": {"Zr112": 2.82}, "gap_eV": {"r²SCAN+rVV10": 4.6, "HSE06-D3(BJ)": 5.74}, "band_edges_from_the_vacuum_eV": {"r²SCAN+rVV10": {"highest_filled": -9.79, "lowest_empty": -5.18}, "HSE06-D3(BJ)": {"highest_filled": -10.65, "lowest_empty": -4.91}}, "dipole_e_Å": -0.2, "positions_Å": "F95 0.27 -3.77 18.82; Zr112 -0.48 -2.16 18.16; F124 -1.20 -0.70 16.65; F127 0.88 -2.41 16.40; F128 -1.99 -1.82 19.26; F130 -1.85 -3.40 16.92; F131 0.73 -0.84 18.77"}, {"state": "the surface with 2 acnac on its Zr atom and 2 F fewer", "formula": "Zr₃₆C₁₀H₁₆N₂O₅₀F₄₆", "other_starts_relaxed_by_dft_lie_higher_by_eV": [0.03, 0.03, 0.04, 0.04, 0.05, 1.53, 1.6, 1.61, 1.63], "bonded_neighbours_Å": {"Zr111": "O131 2.04, O146 2.05, F126 2.15, F123 2.17, F129 2.23, N152 2.20, N137 2.21"}, "bonds_that_tie_it_to_the_surface_Å": {"Zr111": [2.15, 2.17, 2.23]}, "ligands'_bonds_to_metal_atoms_Å": ["acnac: O131–Zr111 2.04, N137–Zr111 2.21", "acnac: O146–Zr111 2.05, N152–Zr111 2.20"], "rise_from_its_starting_place_Å": -0.11, "bader_charges_e": {"Zr111": 2.72, "O131": -1.24, "N137": -1.31, "O146": -1.23, "N152": -1.31, "sum over the ligands": -1.0}, "gap_eV": {"r²SCAN+rVV10": 2.7, "HSE06-D3(BJ)": 3.44}, "dipole_e_Å": 1.35}, {"state": "the surface with 3 acnac on its Zr atom and 3 F fewer", "formula": "Zr₃₆C₁₅H₂₄N₃O₅₁F₄₅", "other_starts_relaxed_by_dft_lie_higher_by_eV": [0.05, 0.05, 0.06, 0.23, 0.34, 1.57, 1.92, 1.93, 2.07], "bonded_neighbours_Å": {"Zr111": "O130 2.06, O160 2.08, O145 2.44, F120 2.19, F116 2.33, N166 2.24, N136 2.28, N151 2.34"}, "bonds_that_tie_it_to_the_surface_Å": {"Zr111": [2.19, 2.33]}, "ligands'_bonds_to_metal_atoms_Å": ["acnac: O130–Zr111 2.06, N136–Zr111 2.28", "acnac: O145–Zr111 2.44, O145–Zr112 2.18, N151–Zr111 2.34", "acnac: O160–Zr111 2.08, N166–Zr111 2.24"], "rise_from_its_starting_place_Å": 0.05, "bader_charges_e": {"Zr111": 2.7, "O130": -1.24, "N136": -1.31, "O145": -1.26, "N151": -1.28, "O160": -1.24, "N166": -1.29, "sum over the ligands": -1.65}, "gap_eV": {"r²SCAN+rVV10": 2.35, "HSE06-D3(BJ)": 3.07}, "band_edges_from_the_vacuum_eV": {"r²SCAN+rVV10": {"highest_filled": -5.22, "lowest_empty": -2.88}, "HSE06-D3(BJ)": {"highest_filled": -5.67, "lowest_empty": -2.59}}, "dipole_e_Å": 1.52, "positions_Å": "Zr111 -0.12 -1.91 18.21; Zr112 -2.09 -3.91 15.11; F116 -1.02 -0.73 16.43; F120 0.91 -2.36 16.33; O130 0.01 -2.34 20.22; C131 0.91 -2.86 21.00; C132 0.36 -3.48 22.25; C133 2.26 -2.83 20.74; C134 2.84 -2.22 19.60; C135 4.34 -2.17 19.50; N136 2.12 -1.72 18.63; H137 -0.34 -4.27 21.97; H138 1.14 -3.88 22.88; H139 -0.21 -2.73 22.80; H140 2.92 -3.26 21.48; H141 4.80 -2.25 20.48; H142 4.67 -3.02 18.89; H143 4.67 -1.26 19.00; H144 2.69 -1.27 17.91; O145 -1.80 -3.36 17.19; C146 -2.21 -4.18 18.19; C147 -3.65 -4.10 18.59; C148 -1.37 -5.05 18.80; C149 0.04 -5.17 18.51; C150 0.65 -6.53 18.53; N151 0.71 -4.10 18.24; H152 -4.01 -3.08 18.47; H153 -3.75 -4.40 19.64; H154 -4.27 -4.75 17.98; H155 -1.80 -5.75 19.50; H156 0.12 -7.18 17.83; H157 1.71 -6.49 18.27; H158 0.54 -6.97 19.52; H159 1.68 -4.27 17.97; O160 -1.95 -1.18 18.87; C161 -2.57 -0.05 18.77; C162 -4.06 -0.12 18.87; C163 -1.91 1.16 18.61; C164 -0.51 1.29 18.59; C165 0.04 2.68 18.72; N166 0.31 0.27 18.50; H167 -4.52 0.87 18.83; H168 -4.45 -0.70 18.03; H169 -4.35 -0.64 19.78; H170 -2.51 2.06 18.58; H171 -0.19 3.08 19.71; H172 1.12 2.71 18.55; H173 -0.42 3.34 17.98; H174 1.28 0.56 18.52"}, {"state": "Hacnac", "formula": "C₅H₉NO", "bonded_neighbours_Å": {"H1": "N8 1.02"}, "bader_charges_e": {"H1": 0.51, "O2": -1.21, "N8": -1.28}}, {"state": "HF", "formula": "HF", "bonded_neighbours_Å": {"H1": "F2 0.92"}, "bader_charges_e": {"H1": 0.72, "F2": -0.72}}, {"state": "the surface without its Zr atom and 4 F", "formula": "Zr₃₅O₄₈F₄₄", "other_starts_relaxed_by_dft_lie_higher_by_eV": [0.06, 0.09, 0.1, 0.12, 0.15, 1.17, 1.21, 1.3, 1.33, 1.37], "bonded_neighbours_Å": {"F123": "Zr105 1.89", "F126": "Zr111 1.89", "F121": "Zr102 1.89", "Zr105": "F123 1.89, F99 2.23, O92 2.12, O109 2.15, O89 2.19, O86 2.23, O79 2.25", "F124": "Zr106 1.90", "Zr112": "F127 1.88, F117 2.12, F100 2.24, F114 2.41, O85 2.06, O109 2.15, O89 2.16", "Zr106": "F124 1.90, F119 2.19, O88 2.11, O108 2.13, O85 2.16, O91 2.25, O80 2.30"}, "gap_eV": {"r²SCAN+rVV10": 4.55, "HSE06-D3(BJ)": 5.69}, "dipole_e_Å": 0.01, "positions_Å": "Zr105 8.45 9.46 14.56; Zr106 14.61 13.20 14.60; Zr112 11.37 10.92 15.24; F121 5.50 10.90 16.69; F123 8.24 9.57 16.44; F124 14.81 12.93 16.47; F126 4.81 7.33 17.01"}, {"state": "ZrF(acnac)₃", "formula": "ZrC₁₅H₂₄N₃O₃F", "other_starts_relaxed_by_dft_lie_higher_by_eV": [0.02], "bonded_neighbours_Å": {"Zr1": "F2 1.94, O3 2.13, O18 2.15, O33 2.16, N39 2.26, N24 2.28, N9 2.31"}, "bader_charges_e": {"Zr1": 2.7, "F2": -0.73, "O3": -1.26, "N9": -1.28, "O18": -1.26, "N24": -1.29, "O33": -1.25, "N39": -1.3}, "homo_lumo_gap_eV": {"r²SCAN+rVV10": 3.32, "HSE06-D3(BJ)": 4.1}, "positions_Å": "Zr1 9.87 11.14 10.19; F2 11.34 11.48 11.41; O3 8.97 10.28 8.45; C4 9.22 9.34 7.61; C5 8.08 8.99 6.70; C6 10.44 8.70 7.50; C7 11.59 9.03 8.26; C8 12.88 8.36 7.88; N9 11.56 9.89 9.24; H10 7.22 8.69 7.30; H11 7.79 9.87 6.14; H12 8.34 8.19 6.01; H13 10.55 7.94 6.73; H14 13.17 8.65 6.86; H15 13.69 8.62 8.56; H16 12.76 7.27 7.88; H17 12.46 10.05 9.67; O18 8.60 11.33 11.91; C19 8.37 10.65 12.98; C20 7.77 11.43 14.11; C21 8.60 9.29 13.10; C22 9.10 8.50 12.04; C23 9.14 7.01 12.26; N24 9.50 9.01 10.90; H25 7.58 10.81 14.99; H26 8.44 12.24 14.38; H27 6.83 11.88 13.79; H28 8.34 8.80 14.03; H29 8.14 6.63 12.47; H30 9.55 6.49 11.40; H31 9.76 6.78 13.13; H32 9.79 8.29 10.25; O33 10.86 12.53 8.86; C34 10.49 13.33 7.94; C35 11.57 13.74 6.97; C36 9.21 13.83 7.81; C37 8.20 13.61 8.78; C38 6.94 14.41 8.65; N39 8.35 12.76 9.77; H40 11.21 14.43 6.22; H41 11.97 12.84 6.49; H42 12.39 14.19 7.53; H43 9.00 14.53 7.01; H44 6.43 14.14 7.72; H45 6.26 14.22 9.48; H46 7.15 15.47 8.60; H47 7.57 12.77 10.41"}, {"state": "ZrF₄", "formula": "ZrF₄", "bonded_neighbours_Å": {"Zr1": "F5 1.90, F3 1.90, F2 1.90, F4 1.90"}, "bader_charges_e": {"Zr1": 2.75, "F5": -0.69}}]}, "notes_on_the_results": {"doubts": ["In the surface with 2 acnac on its Zr atom and 2 F fewer the ligands come within 2.7 Å of their periodic images, so its energy is that of a crowded layer.", "In the surface with 2 acnac on its Zr atom and 2 F fewer, 4 atoms that lay over 6 Å from the site have moved by over 0.9 Å, so its energy includes a wider rearrangement, and may depend on the cell.", "In the surface with 3 acnac on its Zr atom and 3 F fewer the ligands come within 2.7 Å of their periodic images, so its energy is that of a crowded layer.", "In the surface with 3 acnac on its Zr atom and 3 F fewer, 5 atoms that lay over 6 Å from the site have moved by over 0.9 Å, so its energy includes a wider rearrangement, and may depend on the cell."]}, "run_times": ["r²SCAN+rVV10 relaxation in our DFT code, with the learned potential PET-MAD choosing the steps, 59 runs (127 to 174 atoms): 41 to 514 s each on 16 vCPUs (AMD EPYC, AMD EPYC 9755, Intel Xeon).", "r²SCAN+rVV10 single point in our DFT code, with a search for lower electronic states, 59 runs (127 to 174 atoms): 79 to 919 s each on 16 vCPUs (AMD EPYC, AMD EPYC 9755, Intel Xeon, Intel Xeon 6975P-C).", "search for low forms with the learned potential PET-MAD and D3(BJ), 15 runs (127 to 174 atoms): 983 to 6,051 s each on 16 vCPUs (AMD EPYC, Intel Xeon).", "search for low forms with the learned potential PET-MAD and D3(BJ), 2 runs (132 atoms): 2,909 to 4,368 s each on 32 vCPUs (AMD EPYC, Intel Xeon).", "rev-vdW-DF2 single point in our DFT code, with a search for lower electronic states, 5 runs (127 to 174 atoms): 92 to 159 s each on 16 vCPUs (AMD EPYC 9755, Intel Xeon).", "RPBE single point in our DFT code, with a search for lower electronic states, 5 runs (127 to 174 atoms): 66 to 130 s each on 16 vCPUs (AMD EPYC, AMD EPYC 9755).", "HSE06-D3(BJ) single point in our DFT code, with a search for lower electronic states, 5 runs (127 to 174 atoms): 18 to 43 s each on one H100.", "ωB97M-V single point in our DFT code, with a search for lower electronic states, 5 runs (127 to 174 atoms): 46 to 58 s each on one H100.", "search for a molecule's low forms with the learned potential OrbMol-v2, 4 runs (2 to 47 atoms): 13 to 455 s each on 8 vCPUs (AMD EPYC, Intel Xeon).", "r²SCAN+rVV10 relaxation of a molecule in our DFT code, with the learned potential OrbMol-v2 choosing the steps, 5 runs (2 to 47 atoms): 12 to 284 s each on 16 vCPUs (AMD EPYC, Intel Xeon).", "r²SCAN+rVV10 single point of a molecule in our DFT code, with a search for lower electronic states, 3 runs (2 to 16 atoms): 32 to 53 s each on 8 vCPUs (AMD EPYC).", "rev-vdW-DF2 single point of a molecule in our DFT code, with a search for lower electronic states, 3 runs (2 to 16 atoms): 18 to 33 s each on 8 vCPUs (AMD EPYC).", "RPBE single point of a molecule in our DFT code, with a search for lower electronic states, 3 runs (2 to 16 atoms): 9 to 18 s each on 8 vCPUs (AMD EPYC).", "HSE06-D3(BJ) single point of a molecule in our DFT code, with a search for lower electronic states, 2 runs (5 to 16 atoms): 12 to 19 s each on one H200.", "ωB97M-V single point of a molecule in our DFT code, with a search for lower electronic states, 2 runs (5 to 16 atoms): 14 to 20 s each on one H200.", "HSE06-D3(BJ) single point of a molecule in our DFT code, with a search for lower electronic states (2 atoms): 19 s on 8 vCPUs (AMD EPYC).", "ωB97M-V single point of a molecule in our DFT code, with a search for lower electronic states (2 atoms): 66 s on 8 vCPUs (AMD EPYC).", "r²SCAN+rVV10 single point of a molecule in our DFT code, with a search for lower electronic states, 2 runs (47 atoms): 139 to 449 s each on 16 vCPUs (AMD EPYC, Intel Xeon Platinum 8259CL).", "rev-vdW-DF2 single point of a molecule in our DFT code, with a search for lower electronic states (47 atoms): 126 s on 16 vCPUs (AMD EPYC 9755).", "RPBE single point of a molecule in our DFT code, with a search for lower electronic states (47 atoms): 195 s on 16 vCPUs (Intel Xeon).", "HSE06-D3(BJ) single point of a molecule in our DFT code, with a search for lower electronic states (47 atoms): 14 s on one H100.", "ωB97M-V single point of a molecule in our DFT code, with a search for lower electronic states (47 atoms): 41 s on one H100."]}